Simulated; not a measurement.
{"material": "YRh2", "space_group": "Fd-3m (227)", "method": "Plane-wave PAW DFT in our DFT code, on a perfect, fully ordered crystal, which may really be disordered, or stable only at another pressure or temperature. The main method, r²SCAN, relaxed it at 0 K within its space group, and searched its primitive cell for a lower electronic or magnetic state. Its Fermi surface is in r²SCAN, PBEsol, LAK (the meta-GGA of Lebeda, Aschebrock and Kümmel), HSE06 and r²SCAN with spin–orbit coupling, all from that structure and any moments, with no further search. Spin–orbit coupling is left out unless it's named. The interpolated bands were cut into sheets at a row of energies, for a thermal mean at 295 K, and Chambers's formula was summed over the electrons' semiclassical orbits on them, without magnetic breakdown. Except in any section on phonons, the scattering isn't calculated. Every state is assumed to have either the same mean free path λ or the same relaxation time, whose size then cancels from the weak-field Hall coefficient. In r²SCAN, PBEsol, LAK, HSE06 and r²SCAN with spin–orbit coupling the sheets are the program's coarser ones, since the run with the usual ones failed. The Hall tensors for assumed scattering in r²SCAN, PBEsol, LAK, HSE06 and r²SCAN with spin–orbit coupling, at 295 K, and any bands' parts of them, come instead from further runs, in which our own code summed the weak-field limit of Chambers's formula over the sheets' triangles, with no orbits. Those sheets were cut at the usual accuracy, though in r²SCAN, PBEsol, LAK, HSE06 and r²SCAN with spin–orbit coupling without the program's optional refinement.", "definitions": "The Hall tensor R is that of E = (R B) × J, and is negative for electrons. Its mean is a third of its trace. The Hall density is 1/|eR|, from that mean, and counts the carriers only for a single round pocket. ρλ is the resistivity times an equal path, and its mean is that of the mean conductivity. The Hall mobility is the size of the mean R over the mean resistivity, so in an anisotropic metal it mixes directions. It's left out where the anisotropy is extreme, or puts it above the mobility for every choice of axes. The ballistic conductance is per area of the named plane. x lies along a, y in the plane of a and b, and z at right angles to both.", "tests": "Our tests, as shares of a Hall tensor's largest component (or of 0.5e-10 m³/C, if that is more), for assumed scattering: in the main method, finer meshes and sheets moved about 4,000 metals' tensors at 0 K by a median 0.3%, about one in 100 by over 10%, and the worst by 56%. Our own sum over the triangles stands in for the orbits where the usual sheets failed, where ρλ differs over tenfold between directions, or where the tensors at 0 and 295 K lie very far apart. In PBEsol, VASP with BoltzTraP2 repeated 131 cells of up to 8 atoms within a median 2.5% for equal paths and 5% for equal times, though a tenth were over about 20% off, and the worst 73%. The finer settings moved the mean transverse magnetoresistance at 100 T nm by a median 0.3% of itself and up to 20%, where it's over 0.001%. HSE06's k-mesh is twice as coarse as the others', and neither it nor the phonons' meshes were tested.", "lab_check": "Our Hall coefficients missed their lab check, which was fixed beforehand for equal paths. In 15 nonmagnetic compounds at room temperature, two of them silicides and none an aluminide, the main method's differed from the measured ones by a median 59%, with one sign wrong, and 5 of 14 elements' signs were wrong too. For equal times the compounds' differed by 57%, with no sign wrong. With the phonons' own scattering they differed by 39%, with no sign wrong, in the 14 that gave a value. Most of the measurements are of films or were read off figures, and three doubtful ones were left out. Other studies of three of our worst misses, which we looked for only afterwards, differ from those used by up to tenfold and lie nearer to ours, so these figures may overstate our errors up to twofold.", "series": ["The Rh–Y system: Hall coefficients", "Crystals in Fd-3m with 4 Rh and 2 X in the primitive cell: Hall coefficients", "Crystals in Fd-3m with 2 Y and 4 X in the primitive cell: Hall coefficients"], "doubts": ["Some of these results are doubtful; see the notes after them."], "with_the_phonons'_scattering": "Its phonons weren't calculated, so its stability is unchecked too.", "Hall_coefficient_at_295_K_for_assumed_scattering_1e-10_m3_C": {"r²SCAN": {"equal_mean_free_paths": 2.28, "equal_relaxation_times": 0.942}, "PBEsol": {"equal_mean_free_paths": 2.58, "equal_relaxation_times": 1.41}, "LAK": {"equal_mean_free_paths": 2.28, "equal_relaxation_times": 0.976}, "HSE06": {"equal_mean_free_paths": 1.45, "equal_relaxation_times": -0.399}, "r²SCAN with spin–orbit coupling": {"equal_mean_free_paths": 2.33, "equal_relaxation_times": 1.4}}, "its_mean_for_equal_paths": {"sign": "All 5 methods with a value have it positive, though they share that assumption.", "range_across_methods_1e-10_m3_C": 1.13, "as_percent_of_their_mean_size": 52.0, "equal_times_give_the_opposite_sign_in": ["HSE06"]}, "from_that_mean": {"r²SCAN": {"sign": "as of holes", "Hall_density_1e22_per_cm3": 2.74, "Hall_density_per_atom": 0.481, "Hall_mobility_for_each_nm_of_path_cm2_V_s": 1.39}, "PBEsol": {"sign": "as of holes", "Hall_density_1e22_per_cm3": 2.41, "Hall_density_per_atom": 0.424, "Hall_mobility_for_each_nm_of_path_cm2_V_s": 1.55}, "LAK": {"sign": "as of holes", "Hall_density_1e22_per_cm3": 2.74, "Hall_density_per_atom": 0.482, "Hall_mobility_for_each_nm_of_path_cm2_V_s": 1.41}, "r²SCAN with spin–orbit coupling": {"sign": "as of holes", "Hall_density_1e22_per_cm3": 2.68, "Hall_density_per_atom": 0.47, "Hall_mobility_for_each_nm_of_path_cm2_V_s": 1.39}}, "by_band_in_r²SCAN_for_equal_paths": {"about": "The bands near the Fermi level, upwards in energy, but for those with next to no part. Two that a screw axis sticks together on a face of the zone count as one.", "bands": [{"percent_of_the_conductivity": 0.4, "part_of_the_mean_Hall_coefficient_1e-10_m3_C": 0.291}, {"percent_of_the_conductivity": 22.3, "part_of_the_mean_Hall_coefficient_1e-10_m3_C": 3.33}, {"percent_of_the_conductivity": 34.8, "part_of_the_mean_Hall_coefficient_1e-10_m3_C": 1.64}, {"percent_of_the_conductivity": 42.5, "part_of_the_mean_Hall_coefficient_1e-10_m3_C": -2.97}]}, "magnetoresistance": {"about": "The rise of the resistivity in a field, in % and to no finer than 0.001, for equal paths. It depends only on the field times the path. A mean is over fields and currents along x, y and z. These values have no lab check.", "transverse_mean": {"r²SCAN": {"100 T nm": 2.6, "1000 T nm": 64.0}, "PBEsol": {"100 T nm": 2.7, "1000 T nm": 65.0}, "LAK": {"100 T nm": 2.6, "1000 T nm": 63.0}, "HSE06": {"100 T nm": 2.5, "1000 T nm": 61.0}, "r²SCAN with spin–orbit coupling": {"100 T nm": 2.1, "1000 T nm": 60.0}}, "longitudinal_mean": {"r²SCAN": {"100 T nm": 0.75, "1000 T nm": 13.0}, "PBEsol": {"100 T nm": 0.78, "1000 T nm": 13.0}, "LAK": {"100 T nm": 0.77, "1000 T nm": 14.0}, "HSE06": {"100 T nm": 0.75, "1000 T nm": 13.0}, "r²SCAN with spin–orbit coupling": {"100 T nm": 0.66, "1000 T nm": 13.0}}}, "Fermi_surface": {"r²SCAN": {"rho_lambda_1e-16_ohm_m2": 16.3, "mean_speed_1e5_m_s": 4.55, "ballistic_conductance_1e15_S_m2": {"(001)": 0.463, "(110)": 0.457, "(111)": 0.447}}, "PBEsol": {"rho_lambda_1e-16_ohm_m2": 16.6, "mean_speed_1e5_m_s": 4.25, "ballistic_conductance_1e15_S_m2": {"(001)": 0.456, "(110)": 0.449, "(111)": 0.439}}, "LAK": {"rho_lambda_1e-16_ohm_m2": 16.1, "mean_speed_1e5_m_s": 4.62, "ballistic_conductance_1e15_S_m2": {"(001)": 0.468, "(110)": 0.465, "(111)": 0.455}}, "HSE06": {"rho_lambda_1e-16_ohm_m2": 15.8, "mean_speed_1e5_m_s": 5.71, "ballistic_conductance_1e15_S_m2": {"(001)": 0.478, "(110)": 0.474, "(111)": 0.463}}, "r²SCAN with spin–orbit coupling": {"rho_lambda_1e-16_ohm_m2": 16.8, "mean_speed_1e5_m_s": 4.27, "ballistic_conductance_1e15_S_m2": {"(001)": 0.451, "(110)": 0.444, "(111)": 0.434}}}, "at_0_K": {"Hall_coefficient_1e-10_m3_C": {"r²SCAN": {"equal_mean_free_paths": 1.98, "equal_relaxation_times": 0.601}}, "largest_change_of_a_component_with_finer_meshes_and_sheets_in_r²SCAN": {"equal_mean_free_paths": {"1e-10_m3_C": 0.001, "percent_of_the_largest_component": 0.1}, "equal_relaxation_times": {"1e-10_m3_C": 0.001, "percent_of_the_largest_component": 0.2}}}, "copper_calculated_likewise": {"Hall_coefficient_at_295_K_1e-10_m3_C": {"with_the_phonons'_scattering": {"r²SCAN": -0.399, "PBEsol": -0.389, "RPBE": -0.477}, "equal_mean_free_paths": {"r²SCAN": -0.357, "PBEsol": -0.358, "LAK": -0.35, "HSE06": -0.375}, "equal_relaxation_times": {"r²SCAN": -0.452, "PBEsol": -0.453, "LAK": -0.444, "HSE06": -0.472}}, "transverse_magnetoresistance_at_100_T_nm_percent": {"r²SCAN": 0.027, "PBEsol": 0.027, "LAK": 0.027, "HSE06": 0.028}}, "structure_in_r²SCAN": {"conventional_cell": {"lengths_A": [7.499, 7.499, 7.499], "angles_deg": [90.0, 90.0, 90.0]}, "primitive_vectors_A": [[0.0, 3.7495, 3.7495], [3.7495, 0.0, 3.7495], [3.7495, 3.7495, 0.0]], "fractional_sites": [["Y", 0.75, 0.75, 0.75], ["Y", 0.5, 0.5, 0.5], ["Rh", 0.125, 0.125, 0.125], ["Rh", 0.125, 0.125, 0.625], ["Rh", 0.125, 0.625, 0.125], ["Rh", 0.625, 0.125, 0.125]]}, "notes_on_the_results": {"doubts": ["In HSE06 the program warned of a possible lower state, with a gap or unpaired spins, though true metals can get that warning too. None was searched for."]}, "run_times": ["r²SCAN relaxation of the crystal, with a search for lower electronic states, in our DFT code (6 atoms): 40 s on 32 vCPUs (Intel Xeon).", "r²SCAN Fermi sheets at 295 K, with their orbits in a magnetic field, in our DFT code, in which at least one calculation stopped for want of memory: 37 s on 16 vCPUs (AMD EPYC).", "r²SCAN Fermi sheets at 295 K, with their orbits in a magnetic field, in our DFT code (6 atoms): 61 s on 16 vCPUs (AMD EPYC).", "r²SCAN Fermi sheets at 0 K, with their orbits in a magnetic field, in our DFT code, 2 runs (6 atoms): 16 to 27 s each on 16 vCPUs (AMD EPYC).", "PBEsol Fermi sheets at 295 K, with their orbits in a magnetic field, in our DFT code, in which at least one calculation stopped for want of memory: 47 s on 16 vCPUs (Intel Xeon).", "PBEsol Fermi sheets at 295 K, with their orbits in a magnetic field, in our DFT code (6 atoms): 59 s on 16 vCPUs (Intel Xeon).", "LAK Fermi sheets at 295 K, with their orbits in a magnetic field, in our DFT code, in which at least one calculation stopped for want of memory: 43 s on 16 vCPUs (AMD EPYC).", "LAK Fermi sheets at 295 K, with their orbits in a magnetic field, in our DFT code (6 atoms): 56 s on 16 vCPUs (AMD EPYC).", "HSE06 Fermi sheets at 295 K, with their orbits in a magnetic field, in our DFT code, in which at least one calculation stopped for want of memory: 48 s on 16 vCPUs (AMD EPYC).", "HSE06 Fermi sheets at 295 K, with their orbits in a magnetic field, in our DFT code (6 atoms): 115 s on 16 vCPUs (Intel Xeon).", "r²SCAN with spin–orbit coupling Fermi sheets at 295 K, with their orbits in a magnetic field, in our DFT code, in which at least one calculation stopped for want of memory: 73 s on 16 vCPUs (Intel Xeon).", "r²SCAN with spin–orbit coupling Fermi sheets at 295 K, with their orbits in a magnetic field, in our DFT code (6 atoms): 35 s on 16 vCPUs (AMD EPYC).", "r²SCAN Fermi sheets at 295 K, for the sum over their triangles, in our DFT code (6 atoms): 32 s on 16 vCPUs (AMD EPYC).", "PBEsol Fermi sheets at 295 K, for the sum over their triangles, in our DFT code (6 atoms): 111 s on 16 vCPUs (AMD EPYC).", "LAK Fermi sheets at 295 K, for the sum over their triangles, in our DFT code (6 atoms): 53 s on 16 vCPUs (AMD EPYC).", "HSE06 Fermi sheets at 295 K, for the sum over their triangles, in our DFT code (6 atoms): 84 s on 16 vCPUs (Intel Xeon).", "r²SCAN with spin–orbit coupling Fermi sheets at 295 K, for the sum over their triangles, in our DFT code (6 atoms): 91 s on 16 vCPUs (AMD EPYC)."]}